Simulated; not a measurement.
{"formula": "SrPdSn", "space_group": "P2_1/c", "property": "electric field gradients and quadrupole couplings", "method": {"name": "r²SCAN", "program": "our DFT code", "known_error": "In our tests on 74 crystals, 83 quadrupole couplings of various elements lay typically 10% from the measured ones, and within 25% four times in five, though small ones can be far off."}, "notes": ["The gradients are for atoms at rest. Vzz is the tensor's principal value of largest size. A coupling is the size of eQVzz/h, for the isotope's tabulated quadrupole moment Q (Stone, IAEA, INDC(NDS)-0833, 2021).", "Spin–orbit coupling is left out, which can move the gradients at and beside Sn. In our tests it moved some heavy elements' by next to nothing, and Bi's in Bi₂Se₃ by over half.", "The gradient at Pd is what is left of large parts that cancel. In our repeats of gradients over 0.3 × 10²¹ V/m² that passed our other checks, our DFT code's and VASP's sizes differed by over a quarter at 3 of 36 sites of Pd and 12 of 55 of Pt."], "caution": "Some of these results are doubtful; see the notes after them.", "values": {"sites": {"Sr": {"Vzz_1e21_V_per_m2": -2.97, "asymmetry": 0.6, "isotope": "87Sr", "quadrupole_coupling_size_MHz": 21.9, "highest_NQR_line_MHz": 3.54}, "Pd": {"Vzz_1e21_V_per_m2": 11.6, "asymmetry": 0.46, "Vzz_axis": "at 79° to its shortest bond (to Sn)", "isotope": "105Pd", "quadrupole_coupling_size_MHz": 184, "highest_NQR_line_MHz": 53.3}, "Sn": {"Vzz_1e21_V_per_m2": -14.1, "asymmetry": 0.96}}}, "structure": {"cell": {"a": 6.683, "b": 6.796, "c": 8.372, "beta": 122.47}, "sites": [["Sr", "4e", 0.2135, 0.1399, 0.4146], ["Pd", "4e", 0.3718, 0.5948, 0.3188], ["Sn", "4e", 0.2436, 0.6265, 0.5669]], "relaxed_in": "r²SCAN", "starting_structure": "a calculated one from the Alexandria database"}, "ground_state": {"method": "r²SCAN", "program": "our DFT code", "energy_above_hull_meV_per_atom": 0, "magnetic_order": "none"}, "notes_on_the_results": {"notes": ["By Löwdin's projections, Pd's d orbitals hold 9.39 electrons, and dxy + dx²−y² − (dxz + dyz)/2 − dz² is −0.16, with z along the axis of Vzz. These counts move charge from anions to cations, so they compare only between sites with like neighbours, and to about 0.03 electron. A positive imbalance makes Vzz more positive, but uneven p orbitals, which aren't counted, often outweigh it.", "At Sr and Sn, a coarser mesh of k-points may change the gradient by up to a quarter, or by 0.04 × 10²¹ V/m² where it is small.", "Where the asymmetry is near 1, Vzz's sign and axis say little."]}, "run_times": {"this_property": ["Our DFT code, r²SCAN single point with electric field gradients, 2 runs (12 atoms): 15 s (280 k-points) and 29 s (630 k-points) on 16 vCPUs (AMD EPYC).", "Our DFT code, r²SCAN single point (12 atoms, 280 k-points): 23 s on 16 vCPUs (AMD EPYC).", "Together these used 18 vCPU-minutes."]}}